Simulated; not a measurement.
{"conductor": "RuAl (CsCl type)", "space_group": "Pm-3m (221)", "shape": "a free-standing (110) film", "atoms_in_the_bare_cut's_repeat": "Al14Ru14", "cover_on_the_upper_face": "H", "nominal_thickness_nm_at_r²SCAN's_lattice": 2.95, "series": ["The (110) films of RuAl (CsCl type), with H on the upper face", "Covers on the 2.95 nm (110) film of RuAl (CsCl type)"], "about": "The ballistic conductance counts the channels that are open along the current, with the atoms at rest. It's the most that this perfect periodic structure could pass, with ideal contacts, and isn't a resistivity: a real line conducts far less once it's longer than a mean free path, and roughness can scatter its surface's states most.", "method": "Plane-wave PAW DFT in VASP, in r²SCAN, PBEsol and RPBE, at 450 eV, with the datasets H, Al and Ru_pv, about 13 Å of vacuum and no dipole correction. The structure is r²SCAN's, and in PBEsol and RPBE it's scaled evenly to that method's own bulk volume, without being relaxed again. The self-consistent run, which gives the work function, has a Gaussian smearing of 0.06 eV, and k-points that span 60 Å or more. In its fixed potential we took the bands and their slopes at 176 k-points in r²SCAN. Our own script then continued each level linearly across its cell of that mesh, found the chemical potential at 300 K, and averaged the number of open channels over the electrons' energies. The bulk's values are calculated likewise, along the same direction. The nominal thickness is that of a layer that holds the conductor's atoms at the bulk's mean volume for an atom. The adsorption energy is over the bare film and half of a molecule of H2, at 0 K and with no zero-point energy, so a negative one binds. 1 fΩ m² is 10⁻¹⁵ Ω m², and one quantum is 77.5 µS.", "structure_found_by": "It's a flat cut through the crystal. It keeps r²SCAN's bulk lattice along its plane, in the shortest repeat. PBEsol relaxed all its atoms, both as cut and from a shaken start with no symmetry. The shaken one ended no lower, to within 9 meV, so r²SCAN then relaxed the other. Longer repeats and other packings weren't searched, so it needn't be the lowest form, and a real film might reconstruct or break up. One H atom in each repeat was then set on the upper face at 6 places in turn, and the whole film was shaken and relaxed in PBEsol. Those ended up to 1.17 eV apart, and r²SCAN relaxed the lowest, in any symmetry that it nearly had and that cost it no energy. Other coverages, other orders and starts beneath the face weren't tried. The cover has one atom in each repeat of the bare film, or 7.9 per nm². It's perfectly ordered, so it changes the bands but scatters nothing. Its atoms lie 3.0 Å apart, in rows that are 4.2 Å apart and run at 0° to [001] and 90° to [1-10]. r²SCAN's relaxation has 0.1 eV of smearing, and k-points that span 40 Å or more. With those it also tried a start with parallel moments and one with mixed signs. Moments lowered it, but were all under 0.1 μB once it had relaxed again, so the final runs start with no spin. The bare film, with which it's compared, is magnetic.", "tests": "Our sums gave free electrons' exact conductance within 1% in one, two and three dimensions, but they can miscount at a node or a small gap, usually upwards, unless the mesh there is very fine. Several metals' bulk conductances are within about 1% of those that a second code, our DFT code, gave by another method, and CoSi's and CuAl2's within 3%. A finer mesh moved most tested bulks' by at most about 1%. In seven films, of Cu, Ru, Mo, NiAl, MoP, CoSi and NbAs, a cutoff of 600 eV, 5 Å more vacuum, denser k-points or a finer mesh for the bands moved r²SCAN's conductance by at most 1.1%, its excess energy by 0.4% and its work function by 0.03 eV (0.7%). ", "lab_check": "The conductance hasn't been checked against measurements. The work functions missed our check, on 24 clean faces of ten elements, in films of 1.5 nm or more, against Derry, Kern and Worth's recommended values (as arXiv:1902.07811 quotes them). On average r²SCAN's were 0.28 eV (5.9%) off, PBEsol's 0.20 eV (4.2%) and RPBE's 0.41 eV (8.7%), mostly too low, where our mark was 5%. Their changes between faces were 38 to 43% off, against a mark of 35%, though about 89% had the right sign.", "doubts": ["Some of these results are doubtful; see the notes after them."], "results": {"r²SCAN": {"ballistic_conductance_along": {"[001]": {"in_quanta_of_2e2_over_h_per_nm_of_width": 43.2, "per_area_of_the_cross_section_per_fOhm_m2": 1.13, "the_bulk's_per_fOhm_m2": 1.27, "over_the_bulk's": 0.895, "over_the_bare_film's": 0.961, "quanta_with_the_chemical_potential_shifted_by_eV": {"-0.2": 45.8, "-0.1": 44.5, "+0.1": 40.7, "+0.2": 38.2}, "conductivity_over_the_bulk's_if_all_states_had_one_lifetime": 0.752}, "[1-10]": {"in_quanta_of_2e2_over_h_per_nm_of_width": 32.7, "per_area_of_the_cross_section_per_fOhm_m2": 0.859, "the_bulk's_per_fOhm_m2": 1.36, "over_the_bulk's": 0.631, "over_the_bare_film's": 0.931, "quanta_with_the_chemical_potential_shifted_by_eV": {"-0.2": 37.5, "-0.1": 35.1, "+0.1": 30.1, "+0.2": 26.8}, "conductivity_over_the_bulk's_if_all_states_had_one_lifetime": 0.534}}, "density_of_states_at_the_chemical_potential_per_eV_and_atom_of_the_conductor": 0.778, "the_bulk's_density_of_states": 0.773, "mean_of_the_two_faces'_work_functions_eV": 4.86, "adsorption_energy_eV_per_atom": -0.79}, "PBEsol": {"lengths_scaled_by": 0.9978, "ballistic_conductance_along": {"[001]": {"in_quanta_of_2e2_over_h_per_nm_of_width": 43.9, "per_area_of_the_cross_section_per_fOhm_m2": 1.15, "the_bulk's_per_fOhm_m2": 1.28, "over_the_bulk's": 0.901, "over_the_bare_film's": 0.961, "quanta_with_the_chemical_potential_shifted_by_eV": {"-0.2": 44.6, "-0.1": 45.0, "+0.1": 42.2, "+0.2": 38.7}, "conductivity_over_the_bulk's_if_all_states_had_one_lifetime": 0.761}, "[1-10]": {"in_quanta_of_2e2_over_h_per_nm_of_width": 32.4, "per_area_of_the_cross_section_per_fOhm_m2": 0.851, "the_bulk's_per_fOhm_m2": 1.37, "over_the_bulk's": 0.621, "over_the_bare_film's": 0.916, "quanta_with_the_chemical_potential_shifted_by_eV": {"-0.2": 36.2, "-0.1": 34.6, "+0.1": 29.7, "+0.2": 27.2}, "conductivity_over_the_bulk's_if_all_states_had_one_lifetime": 0.526}}, "density_of_states_at_the_chemical_potential_per_eV_and_atom_of_the_conductor": 0.805, "the_bulk's_density_of_states": 0.794, "mean_of_the_two_faces'_work_functions_eV": 4.91, "adsorption_energy_eV_per_atom": -0.92}, "RPBE": {"lengths_scaled_by": 1.0125, "ballistic_conductance_along": {"[001]": {"in_quanta_of_2e2_over_h_per_nm_of_width": 42.9, "per_area_of_the_cross_section_per_fOhm_m2": 1.11, "the_bulk's_per_fOhm_m2": 1.24, "over_the_bulk's": 0.895, "over_the_bare_film's": 0.948, "quanta_with_the_chemical_potential_shifted_by_eV": {"-0.2": 45.5, "-0.1": 45.0, "+0.1": 40.4, "+0.2": 36.2}, "conductivity_over_the_bulk's_if_all_states_had_one_lifetime": 0.755}, "[1-10]": {"in_quanta_of_2e2_over_h_per_nm_of_width": 32.0, "per_area_of_the_cross_section_per_fOhm_m2": 0.831, "the_bulk's_per_fOhm_m2": 1.33, "over_the_bulk's": 0.626, "over_the_bare_film's": 0.912, "quanta_with_the_chemical_potential_shifted_by_eV": {"-0.2": 36.4, "-0.1": 34.4, "+0.1": 29.5, "+0.2": 26.2}, "conductivity_over_the_bulk's_if_all_states_had_one_lifetime": 0.538}}, "density_of_states_at_the_chemical_potential_per_eV_and_atom_of_the_conductor": 0.86, "the_bulk's_density_of_states": 0.855, "mean_of_the_two_faces'_work_functions_eV": 4.69, "adsorption_energy_eV_per_atom": -0.58}}, "agreement_on_the_conductance_per_area": {"[001]": {"range_across_methods_as_percent_of_their_mean": 4, "it_is": "below the bulk's in every method"}, "[1-10]": {"range_across_methods_as_percent_of_their_mean": 3, "it_is": "below the bulk's in every method"}}, "inside_the_film": {"about": "In r²SCAN. The shares of the conductance along [001] weigh each state by its projections on the atoms' spheres, which favour d orbitals.", "layers": 14, "spacings_of_the_top_layers_in_the_bulk_and_here_A": [[2.109, 2.115], [2.109, 2.1], [2.109, 2.11]], "the_cover": {"atoms_per_nm2": 7.9, "height_over_the_conductor's_highest_atom_A": 0.97, "bonds_within_1.25_times_its_shortest_A": {"Ru": [1.82, 1.82], "Al": [2.04]}, "percent_of_the_conductance": 0.1}, "percent_of_the_conductance_by_layer_from_the_top": [["AlRu", 5.6], ["AlRu", 5.9], ["AlRu", 7.2], ["AlRu", 7.2], ["AlRu", 7.5], ["AlRu", 7.6], ["AlRu", 7.3], ["AlRu", 7.0], ["AlRu", 7.6], ["AlRu", 7.4], ["AlRu", 7.3], ["AlRu", 6.7], ["AlRu", 7.1], ["AlRu", 8.6]], "surface_states": {"about": "States with over three quarters of their weight within 5 Å of the outermost atoms. We haven't tested which of them are topological.", "percent_of_the_conductance": 1, "percent_of_the_atoms_that_lie_there": 38}}, "structure_in_r²SCAN": {"repeat_A": [[2.983, 0.0, 0.0], [0.0, 4.2186, 0.0]], "currents'_directions": {"[001]": [1.0, 0.0, 0.0], "[1-10]": [0.0, 1.0, 0.0]}, "atoms_A": [["Al", 1.49, 0.005, 7.546], ["Ru", -0.002, 2.115, 7.515], ["Al", 1.49, 2.116, 9.614], ["Ru", -0.002, 0.007, 9.631], ["Al", 1.49, 0.008, 11.725], ["Ru", -0.002, 2.117, 11.72], ["Al", 1.49, 2.119, 13.834], ["Ru", -0.002, 0.01, 13.833], ["Al", 1.49, 0.013, 15.943], ["Ru", -0.002, 2.122, 15.943], ["Al", 1.49, 2.126, 18.052], ["Ru", -0.002, 0.017, 18.05], ["Al", 1.49, 0.021, 20.159], ["Ru", -0.002, 2.13, 20.159], ["Al", 1.49, 2.133, 22.267], ["Ru", -0.002, 0.023, 22.27], ["Al", 1.49, 0.027, 24.377], ["Ru", -0.002, 2.136, 24.375], ["Al", 1.49, 2.139, 26.481], ["Ru", -0.002, 0.029, 26.486], ["Al", 1.49, 0.026, 28.6], ["Ru", -0.002, 2.135, 28.589], ["Al", 1.49, 2.131, 30.699], ["Ru", -0.002, 0.02, 30.71], ["Al", 1.49, 0.028, 32.814], ["Ru", -0.002, 2.134, 32.795], ["Al", 1.49, 2.156, 34.861], ["Ru", -0.002, 0.037, 34.979], ["H", 1.49, 0.432, 35.946]]}, "notes_on_the_results": {"doubts": ["Of the bare film. It has moments in r²SCAN, unlike the bulk in these runs. r²SCAN tends to overestimate a metal's moments, so they may be too large or spurious.", "Of the bare film. The methods differ by over half on the largest moment, which is part of their spread."]}, "run_times": ["r²SCAN relaxation of a bulk crystal, in VASP (2 atoms): 20 s on 16 vCPUs (AMD EPYC).", "r²SCAN bands of a bulk crystal, in VASP (2 atoms): 431 s on 16 vCPUs (Intel Xeon).", "PBEsol relaxation of a bulk crystal, in VASP, 2 runs (2 atoms): 6 to 12 s each on 16 vCPUs (AMD EPYC, Intel Xeon).", "PBEsol bands of a bulk crystal, in VASP (2 atoms): 132 s on 16 vCPUs (Intel Xeon).", "RPBE relaxation of a bulk crystal, in VASP, 2 runs (2 atoms): 7 to 16 s each on 16 vCPUs (AMD EPYC).", "RPBE bands of a bulk crystal, in VASP (2 atoms): 176 s on 16 vCPUs (Intel Xeon).", "PBEsol relaxation of a film, in VASP, 9 runs (28 to 29 atoms): 455 to 3,573 s each on 32 vCPUs (AMD EPYC, Intel Xeon).", "r²SCAN relaxation of a film, in VASP, 4 runs (28 to 29 atoms): 1,432 to 3,173 s each on 32 vCPUs (AMD EPYC, Intel Xeon).", "r²SCAN single point of a film, in VASP, 6 runs (28 to 29 atoms): 3,309 to 7,917 s each on 32 vCPUs (AMD EPYC, Intel Xeon).", "r²SCAN bands of a film, in VASP, 2 runs (28 to 29 atoms): 4,543 to 18,170 s each on 32 vCPUs (Intel Xeon).", "r²SCAN single point of a bulk crystal, in VASP (2 atoms): 220 s on 16 vCPUs (AMD EPYC).", "PBEsol bands of a film, in VASP, 2 runs (28 to 29 atoms): 2,021 to 3,921 s each on 32 vCPUs (Intel Xeon).", "PBEsol single point of a film, in VASP, 2 runs (28 atoms): 2,179 to 2,629 s each on 32 vCPUs (AMD EPYC).", "PBEsol single point of a bulk crystal, in VASP (2 atoms): 42 s on 16 vCPUs (AMD EPYC).", "RPBE bands of a film, in VASP, 2 runs (28 to 29 atoms): 2,560 to 5,441 s each on 32 vCPUs (AMD EPYC, Intel Xeon).", "RPBE single point of a film, in VASP, 2 runs (28 atoms): 2,293 to 2,474 s each on 32 vCPUs (AMD EPYC).", "RPBE single point of a bulk crystal, in VASP (2 atoms): 80 s on 16 vCPUs (AMD EPYC).", "PBEsol relaxation of a film, in VASP, which ended unfinished (29 atoms): 5,586 s on 32 vCPUs (Intel Xeon).", "r²SCAN relaxation of a molecule, in VASP, 2 runs (2 atoms): 26 to 31 s each on 16 vCPUs (AMD EPYC).", "r²SCAN single point of a molecule, in VASP (2 atoms): 12 s on 16 vCPUs (AMD EPYC).", "PBEsol relaxation of a molecule, in VASP, 2 runs (2 atoms): 6 to 11 s each on 16 vCPUs (AMD EPYC, Intel Xeon).", "PBEsol single point of a molecule, in VASP (2 atoms): 7 s on 16 vCPUs (AMD EPYC).", "RPBE relaxation of a molecule, in VASP, 2 runs (2 atoms): 6 to 25 s each on 16 vCPUs (AMD EPYC).", "RPBE single point of a molecule, in VASP (2 atoms): 8 s on 16 vCPUs (AMD EPYC)."]}